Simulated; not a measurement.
{"formula": "Sr3CaN2", "space_group": "C2/m", "property": "band gap", "method": {"name": "HSE06, without phonons or spin–orbit coupling", "program": "dft", "known_error": "In our tests HSE06 closed several narrow gaps, of up to 0.3 eV, and an optical one of 0.75 eV. A zero can also be false where the real crystal has a lower symmetry."}, "notes": ["The calculation keeps the crystal's symmetry, so it could miss a gap that needs orbitals or charges to order, or atoms to pair."], "values": {"band_gap_eV": 0.0}, "structure": {"cell": {"a": 17.212, "b": 3.761, "c": 13.002, "beta": 127.14}, "sites": [["Sr", "4i", 0.1484, 0, 0.2112], ["Sr", "4i", 0.3511, 0, 0.0424], ["Sr", "4i", 0.3511, 0, 0.5355], ["Ca", "4i", 0.1647, 0, 0.7232], ["N", "4i", 0.2491, 0, 0.627], ["N", "4i", 0.2512, 0, 0.1284]], "relaxed_in": "r²SCAN+rVV10", "starting_structure": "a calculated one from the Alexandria database"}, "ground_state": {"method": "r²SCAN+rVV10", "program": "dft", "energy_above_hull_meV_per_atom": 9, "band_gap_eV": 0.0, "magnetic_order": "none"}, "run_times": {"this_property": ["HSE06 single point with band energies (12 atoms, 48 k-points, bands at 4 k-points): 24 s on 16 vCPUs (AMD EPYC)."]}}